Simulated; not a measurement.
{"step": "Ru(dmbd)* → Ru(CH3C(CH)C(CH2)CH3)* + H*", "abbreviations": {"dmbd": "2,3-dimethylbutadiene, C6H10"}, "face": "Ru(10-15)", "about": "Part of a network of reactions for the thermal atomic layer deposition of Ru on itself. The slab was cut from the crystal at rev-vdW-DF2's lattice (a = 2.711, c = 4.276 Å), and is 7.2 Å thick, with its lowest 50% of atoms held. It has narrow (0001) terraces, between steps of both close-packed sorts. In rev-vdW-DF2's tests of this slab with Cl, CO and an adatom, a finer k-mesh than the energies' moved an energy of adsorption by up to 0.01 eV (0.6%), a wider cell (where the site was the same) by 0.01 eV (0.6%), and more held layers by 0.13 eV (7.0%), where the percentages are of those energies' mean size.", "method": "Plane-wave PAW DFT in our DFT code. rev-vdW-DF2 made the structures and vibrations, from starts that learned potentials proposed, and r²SCAN+rVV10, optB88-vdW and RPBE are single points on those structures. optB88-vdW is close kin to rev-vdW-DF2, so their agreement shows little, and RPBE has no dispersion, so it binds large fragments too weakly. A star marks what is adsorbed. Each fragment is alone in its cell on a clean face, where a film that grows is crowded and rough. Energies are electronic, with no zero-point energy unless they say so. The slab is Ru80, with its lowest 40 atoms held, in a cell of 1.35 nm² by 25 Å, with a dipole correction. Its k-mesh is 2×2 shifted for structures and 3×3 for energies, which are extrapolated from a Gaussian smearing of 0.2 eV. Each energy had a search for lower electronic states. rev-vdW-DF2's also tested for a magnet, and the other methods have spin only where it found one. Wavenumbers are with the slab held still, so by the reduced mass the stretch of a bond to one of its atoms is too low, by up to about half where that atom is much the lighter. Reactants and products are each at their lowest found, and apart, from runs that aren't among those timed here. Atoms count as bonded within 1.22 times the sum of their covalent radii plus 0.1 Å, and hollows of different stacking aren't told apart.", "search": "The learned potential PET-MAD began 18 scans and 40 guesses with the bonds half made, and refined the lowest, which it also tried at 24 other places. Another learned potential climbed from 32 copies of the lowest tops. DFT tried 3 of the lowest paths, and a lower one may exist. Moves between sites and conformers are taken to be faster than the step. One calculator jumped between all these structures, which is the likely cause of any warning on its trajectory's energy.", "known_errors": ["Against 15 barriers of small molecules on Ru, Rh, Ir and NiAl, derived from measurements (three are those of functionals that match molecular beams, one of them RPBE), the mean absolute error was 0.41 eV (46% of the mean size) in rev-vdW-DF2, 0.50 (55%) in r²SCAN+rVV10, 0.35 (39%) in optB88-vdW and 0.16 (18%) in RPBE. On average rev-vdW-DF2 put the 7 from the gas 0.56 eV (77%) too low, the 5 splittings on the surface 0.29 eV (31%) too low and the 3 recombinations 0.28 eV (22%) too high. In rev-vdW-DF2, 29 differences between them of over 0.2 eV (0.87 on average) were 58% off, and 86% had the right sign. So rev-vdW-DF2 missed our pass mark (0.2 eV and 25%, with differences under 50% off and 85% right in sign). RPBE met it. Trends between faces are barely tested. No measured case had a halogen, a precursor or a large ligand, or was on Mo or a silicide.", "In all 26 whole reactions that were checked against tabulated enthalpies (of metal halides, carbonyls and RuO₄), all four methods put the way from the gaseous precursor to the film too far uphill, by a mean 1.6 to 1.9 eV a molecule (47% to 57% of the mean size). Their spread doesn't show this error, and how it's shared among the steps is unknown.", "A random 162 steps were searched again on PET-MAD alone, about three times as hard and from another seed. In rev-vdW-DF2 its top was over 0.1 eV lower (about 14% of a typical barrier) in 24, and that much higher in 11. Only 10 of the lower ones were converged saddles that lead to the products, and those were at most 0.5 eV lower.", "As a test of the program alone, VASP made r²SCAN+rVV10 single points on the same structures for 1099 steps of smaller fragments without spin. Its barriers differed from our DFT code's by a mean 0.004 eV (0.6% of their mean size), and by at most 0.03."], "outcome": "The top is a saddle that was converged on DFT's forces, with a negative curvature along its mode. DFT relaxations from its two sides gave the structures before and after it. Those could stop at 0.05 eV/Å, so either may be a shelf and no true minimum.", "top_above_the_reactants_eV": {"rev-vdW-DF2": 0.67, "r²SCAN+rVV10": 0.7, "optB88-vdW": 0.76, "RPBE": 0.78, "range": "0.11 eV, 15% of their mean size (0.09 eV without RPBE)"}, "reaction_energy_eV": {"rev-vdW-DF2": -0.12, "r²SCAN+rVV10": -0.12, "optB88-vdW": -0.11, "RPBE": -0.12, "range": "0.01 eV, 9% of their mean size (0.01 eV without RPBE)", "signs": "agree"}, "rates": {"about": "By transition-state theory, at kT/h over the highest in free energy of the top and the two sides, with no tunnelling, diffusion or count of equivalent paths. Where two fragments meet, a constant is per site, and is to be multiplied by both coverages. The adsorbate's atoms vibrate harmonically on a rigid slab, with imaginary modes and those under 50 cm⁻¹ raised to that, which understates the entropy of what is loosely bound.", "°C": [200, 300, 400], "forward": {"rev-vdW-DF2_zero_point_change_to_the_top_eV": -0.15, "rev-vdW-DF2_prefactor_over_the_top_at_300_°C_per_s": "1.3e+13", "log10_rate_constant_per_s": {"rev-vdW-DF2": [7.5, 8.6, 9.3], "r²SCAN+rVV10": [7.2, 8.3, 9.1], "optB88-vdW": [6.6, 7.8, 8.7], "RPBE": [6.4, 7.6, 8.5], "range": [1.1, 1.0, 0.8], "range_without_RPBE": [0.9, 0.8, 0.6]}}, "backward": {"rev-vdW-DF2_zero_point_change_to_the_top_eV": -0.04, "rev-vdW-DF2_prefactor_over_the_top_at_300_°C_per_s": "9.2e+12", "log10_rate_constant_per_s": {"rev-vdW-DF2": [4.9, 6.4, 7.4], "r²SCAN+rVV10": [4.5, 6.1, 7.1], "optB88-vdW": [4.2, 5.7, 6.9], "RPBE": [3.8, 5.4, 6.6], "range": [1.1, 1.0, 0.8], "range_without_RPBE": [0.7, 0.7, 0.5]}}}, "in_rev-vdW-DF2": {"apart": {"Ru(dmbd)*": "Ru to 5 Ru; C to 1 Ru; C to 2 Ru", "Ru(CH3C(CH)C(CH2)CH3)*": "Ru to 5 Ru; C to 1 Ru (×4)", "H*": "H to 2 Ru"}, "along_the_path": {"before": {"eV_against_the_top_on_the_structures_mesh": -0.45, "parting_C2–H4_Å": 1.14, "bonded": "Ru to 5 Ru; C to 3 Ru"}, "top": {"eV_against_the_top_on_the_structures_mesh": 0.0, "parting_C2–H4_Å": 1.63, "bonded": "Ru to 5 Ru; C to 3 Ru; H to 1 Ru"}, "after": {"eV_against_the_top_on_the_structures_mesh": -0.74, "parting_C2–H4_Å": 2.89, "bonded": "Ru to 5 Ru; C to 3 Ru; H to 1 Ru; H to 2 Ru"}}, "at_the_top": {"bonds_to_the_slab_Å": {"Ru1–Ru(s)": [2.49, 2.55, 2.61, 2.63, 2.68], "C2–Ru(s)": [2.12, 2.12, 2.43], "H4–Ru(s)": [1.68]}, "own_bonds_Å": {"C2–H3": 1.14, "Ru1–C5": 2.34, "C2–C5": 1.48, "C5–C6": 1.52, "Ru1–C10": 2.18, "C5–C10": 1.45, "Ru1–C11": 2.2, "C10–C11": 1.43, "C10–C14": 1.51}, "bader_charge_e": -0.37, "bader_charges_e": {"Ru1": 0.18, "C2": -0.33, "C5": -0.08, "C6": 0.02, "C10": -0.09, "C11": -0.16, "C14": 0.01}, "work_function_eV": {"clean": 4.87, "with_it": 4.33}, "d_band_centre_of_the_bonded_atoms_when_clean_eV": -1.42, "largest_move_of_a_slab_atom_Å": 0.11, "wavenumbers_cm-1": "892i 58 108 112 137 149 152 158 181 196 215 327 346 384 422 442 466 531 554 576 686 719 798 857 880 955 966 983 995 1068 1164 1175 1293 1343 1351 1352 1385 1407 1416 1425 1447 1787 2521 2829 2881 2916 2938 3018 3018 3043 3117", "structure_Å": "Ru1 0.00 0.00 0.61; C2 -3.12 -0.58 1.30; H3 -3.72 0.25 1.82; H4 -3.88 -1.97 1.70; C5 -1.78 -0.75 1.92; C6 -1.35 -2.16 2.26; H7 -1.73 -2.41 3.28; H8 -1.80 -2.90 1.57; H9 -0.27 -2.32 2.24; C10 -1.05 0.37 2.48; C11 0.35 0.21 2.76; H12 0.77 -0.74 3.09; H13 0.88 1.09 3.14; C14 -1.68 1.72 2.66; H15 -0.91 2.51 2.73; H16 -2.28 1.74 3.58; H17 -2.35 2.00 1.83; Ru(s) -0.26 1.34 -1.47; Ru(s) 0.05 -1.45 -1.50; Ru(s) -2.35 -0.29 -0.66; Ru(s) 1.97 1.54 -0.13; Ru(s) 2.25 -1.14 -0.13; Ru(s) -4.61 0.83 0.01; Ru(s) -4.30 -1.85 0.08"}}, "run_times": ["a search for a fragment's poses with the learned potential PET-MAD (97 atoms): 993 s on 16 vCPUs (AMD EPYC).", "a search for a step's saddles with the learned potential PET-MAD (97 atoms): 890 s on 16 vCPUs (AMD EPYC).", "rev-vdW-DF2 search for a saddle and its ends in our DFT code, with the learned potential PET-MAD choosing the steps (97 atoms): 1,207 s on 16 vCPUs (AMD EPYC).", "rev-vdW-DF2 relaxation of a slab in our DFT code (80 atoms): 45 s on 16 vCPUs (AMD EPYC).", "rev-vdW-DF2 single point on a slab in our DFT code, with a search for lower electronic states, 3 runs (80 to 97 atoms): 31 to 557 s each on 16 vCPUs (AMD EPYC).", "r²SCAN+rVV10 single point on a slab in our DFT code, with a search for lower electronic states, 2 runs (80 to 97 atoms): 170 to 434 s each on 16 vCPUs (AMD EPYC, Intel Xeon).", "optB88-vdW single point on a slab in our DFT code, with a search for lower electronic states, 2 runs (80 to 97 atoms): 45 to 101 s each on 16 vCPUs (AMD EPYC, Intel Xeon).", "RPBE single point on a slab in our DFT code, with a search for lower electronic states, 2 runs (80 to 97 atoms): 39 to 56 s each on 16 vCPUs (AMD EPYC).", "searches for saddles and their ends with a learned potential, and not DFT (97 atoms): 27 s on one shared H100.", "rev-vdW-DF2 force constants of an adsorbate by finite differences in our DFT code, 3 runs (97 atoms): 704 to 1,965 s each on 16 vCPUs (AMD EPYC, Intel Xeon)."]}